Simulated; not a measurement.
{"formula": "C7H7NO3", "space_group": "P-1", "property": "refractive index and optical absorption", "method": {"name": "r²SCAN+rVV10 by independent particles, moved to HSE06's gap, without excitons, local fields, phonons or spin–orbit coupling", "program": "dft", "known_error": "In our tests on three crystals of molecules or rare-gas atoms the refractive index was 6 to 9% too high, partly because their relaxed cells are denser than the measured ones."}, "notes": ["Local fields, which are strong in a molecule or a molecular ion, would lower the index most along its bonds, and can halve the birefringence, though they hardly changed a carbonate's.", "The onsets rest on HSE06's gap, which is too narrow in such crystals, and leave out excitons, which lower a real edge and so take back much of that error, or reverse it. In our two tests, that gap lay 0.3 and 0.4 eV above the measured edge of absorption.", "Coordinates of k are in the reciprocal axes of the conventional cell.", "The remaining notes are on the crystal's structure and ground state.", "In a crystal of molecules, the gap in r²SCAN+rVV10 was typically 35 to 45% narrower than by G₀W₀ in our tests."], "values": {"refractive_index_at_long_wavelengths": 1.77, "electronic_permittivity": 3.12, "refractive_index_at_589_nm": 1.84, "refractive_index_at_589_nm_by_polarisation": {"at 44° from c": 1.48, "at 22° from b": 1.87, "at 38° from a": 2.12}, "birefringence_at_long_wavelengths": 0.514, "birefringence_at_589_nm": 0.638, "abbe_number": 12, "onset_of_direct_absorption_at_1_per_μm_eV": 3.46, "onset_above_band_gap_eV": 0.04, "onset_of_direct_absorption_at_10_per_μm_eV": 3.57, "direct_absorption_at_589_nm_per_μm": 0, "efficiency_of_an_ideal_solar_cell_0.5_μm_thick_by_direct_absorption_percent": 1.4}, "structure": {"cell": {"a": 5.519, "b": 7.731, "c": 8.357, "alpha": 73.56, "beta": 82.41, "gamma": 89.11}, "sites": [["C", "2i", 0.0059, 0.2063, 0.2441], ["C", "2i", 0.0521, 0.5026, 0.7662], ["C", "2i", 0.0936, 0.3514, 0.2924], ["C", "2i", 0.1009, 0.0241, 0.2761], ["C", "2i", 0.1925, 0.7309, 0.8448], ["C", "2i", 0.3386, 0.8169, 0.9312], ["C", "2i", 0.4107, 0.8319, 0.3873], ["H", "2i", 0.043, 0.3662, 0.7574], ["H", "2i", 0.2457, 0.3506, 0.3612], ["H", "2i", 0.2873, 0.7281, 0.4738], ["H", "2i", 0.2968, 0.9581, 0.9233], ["H", "2i", 0.3454, 0.4694, 0.909], ["H", "2i", 0.4572, 0.7999, 0.2682], ["H", "2i", 0.4259, 0.1522, 0.5585], ["O", "2i", 0.0169, 0.9021, 0.2332], ["O", "2i", 0.2961, 0.0052, 0.3592], ["O", "2i", 0.5, 0.7394, 0.0119], ["N", "2i", 0.222, 0.5544, 0.8471]], "relaxed_in": "r²SCAN+rVV10", "starting_structure": "a measured one from the Crystallography Open Database"}, "ground_state": {"method": "r²SCAN+rVV10", "program": "dft", "energy_above_hull_meV_per_atom": 243, "magnetic_order": "none"}, "notes_on_the_results": {"notes": ["Every transition is moved up by 0.71 eV, which makes the least direct gap 3.46 eV, as in HSE06. The band gap in HSE06 is 3.42 eV, and without phonons nothing is absorbed between the two.", "The transition across r²SCAN+rVV10's least direct gap, at the zone-boundary point k = (0.5, 0, 0.5), is forbidden or nearly so: its Kane energy 2|p|²/m is under 0.01 eV. The first transition at that point whose mean Kane energy is 1 eV or more lies 0.38 eV higher.", "Some polarisation reaches 1 per μm at 3.46 eV, and at 4.29 eV all of them do, a spread of 0.83 eV. The first polarisation lies at 32° from a and the last at 47° from c, 83° apart.", "Up to 10 eV, the mean ε₂, smoothed by 0.1 eV, has 5 peaks, of which the lowest in energy and the most prominent are 3.9 at 3.9 eV, 2.3 at 5.9 eV, 1.6 at 6.7 eV and 2.1 at 7.6 eV.", "The remaining notes are on the crystal's structure and ground state.", "Its volume ends 5% smaller than in the measured structure from which it began. The calculation leaves out thermal and zero-point expansion."]}, "run_times": {"this_property": ["HSE06 single point with band energies (36 atoms, 36 k-points, bands at 7 k-points): 51 s on 16 vCPUs (Intel Xeon).", "r²SCAN+rVV10 single point with independent-particle optics (36 atoms, 54 k-points, 143 bands, k·p interpolation between the k-points): 41 s on 16 vCPUs (Intel Xeon).", "r²SCAN+rVV10 single point with independent-particle optics (36 atoms, 54 k-points, 1 k-point for the optics, 50 empty bands): 33 s on 16 vCPUs (Intel Xeon).", "Together these used 33 vCPU-minutes."]}}